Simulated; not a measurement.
{"material": "amorphous Ti₈₈Sc₁₂ oxide", "nominal_atomic_percent": {"O": 65.99, "Sc": 4.08, "Ti": 29.93}, "how_its_cells_were_made": "The learned potential PET-MAD-S 1.6 cooled 6 melts of about 100 atoms (starting temperature 2800 to 3200 K) at 62 to 71 K/ps, with its pressure corrected to DFT's, to 45% of their starting temperature, and then to 300 K in a few ps. VASP, in r²SCAN+rVV10 without spin, then relaxed each glass's atoms and volume at 0 K. Springs kept the hot anions from pairing. So fast a quench leaves more disorder than a real glass has, and the composition may really crystallise or unmix.", "cells": 6, "density": {"method": "The volume that VASP's r²SCAN+rVV10 gave after the learned potential's quench.", "known_error": "It was 4% from the measured density (root mean square) in 45 oxide glasses and dense films.", "g_per_cm3": 3.91}, "thermal_conductivity": {"method": "Calculated by the harmonic theory of Allen and Feldman, in r²SCAN+rVV10 without spin, by our plane-wave PAW DFT code. That relaxed each cell's atoms again at its volume, to 0.003 eV/Å, and found its force constants by perturbation theory, at 500 eV and Γ. They were interpolated to 4×4×4 wavevectors, with the long-ranged forces of the Born charges. A mode's diffusivity sums its couplings to the others by the heat flux, and we gave that sum's delta function a Gaussian's standard deviation of 1.2 to 1.3 meV, which is four spacings of the lower half of the modes. The modes have Bose–Einstein statistics, and the structure is frozen at every temperature. Anharmonicity, the long free paths of sound waves, any electrons' heat and a film's interfaces are left out.", "known_error": "It usually reads low, and it failed its check on films. For about 55 bulk oxide glasses at room temperature, it gave a median 0.8 of the measured value, and 0.65 to 1.1 for eight in ten. About a quarter of those were measured as diffusivities, which we multiplied by our own heat capacities. For 19 oxide and nitride films the median was 0.8 too, but that range was 0.5 to 1.6, and it predicted the changes between one laboratory's films no better than assuming none. In–Zn and In–Ga–Zn oxides read 0.45 to 0.75, and no oxide of Hf or Zr could be checked. Other temperatures are nearly unchecked, and the cold values can be much lower still, as Si₃N₄'s was at 100 K.", "numerical_tests": "In tests on three to fourteen oxide cells each, other k-points, a higher cutoff or HSE06 moved the value at 300 K by under 2%. Twice the atoms moved Al₂O₃'s by 2%, and SiO₂'s by −1 ± 8%. VASP's force constants, with our own sum, agreed within 3% in two cells.", "cautions": ["Some of these results are doubtful; see the notes after them."], "at_300_k_w_per_m_k": 1.21, "its_standard_error_over_the_cells": 0.03, "by_cell_at_300_k_w_per_m_k": {"1": 1.15, "2": 1.26, "3": 1.1, "4": 1.17, "5": 1.32, "6": 1.24}, "thermal_diffusivity_at_300_k_mm2_per_s": 0.454, "by_temperature_w_per_m_k": {"100 K": 0.53, "150 K": 0.79, "200 K": 0.978, "250 K": 1.11, "300 K": 1.21, "400 K": 1.33, "500 K": 1.39, "600 K": 1.44}, "notes_on_the_results": {"cautions": ["In cell 1, some interpolated modes away from Γ are imaginary, and are left out."]}}, "minimum_thermal_conductivity": {"method": "Cahill and Pohl's formula, for comparison, with the speeds of sound from Voigt's averages of VASP's r²SCAN+rVV10 elastic constants. For those a learned potential proposed how the ions follow a strain.", "known_error": "For about 75 oxides and nitrides, the value at 300 K was a median 1.0 times the measured one, and 0.7 to 1.6 for eight in ten. Such cells' Young's moduli average about a fifth under the measured ones, so the speeds are probably a tenth low.", "longitudinal_and_transverse_speeds_km_per_s": [6.59, 3.52], "at_300_k_w_per_m_k": 1.2, "at_high_temperature_w_per_m_k": 1.5}, "thermodynamics": {"method": "Our harmonic sums over the same r²SCAN+rVV10 modes of our DFT code, at constant volume.", "known_error": "They weren't checked against measurements. They leave out anharmonicity, expansion, the glass transition and the configurational entropy.", "heat_capacity_j_per_g_k": {"100 K": 0.238, "150 K": 0.393, "200 K": 0.517, "250 K": 0.611, "300 K": 0.68, "400 K": 0.769, "500 K": 0.82, "600 K": 0.851}, "vibrational_entropy_at_300_k_j_per_k_and_mole_of_atoms": 17.0, "zero_point_energy_mev_per_atom": 74.3}, "vibrations": {"method": "Our sums over the same harmonic r²SCAN+rVV10 modes and Allen–Feldman diffusivities of our DFT code, with the cells pooled. A participation ratio is 1 where all atoms share a mode's energy equally.", "known_error": "They weren't checked against measurements. In four cells of various glasses, VASP's wavenumbers agreed within about 5 cm⁻¹ (root mean square). So small a cell describes the lowest band poorly, and overstates a localised mode's participation ratio.", "columns": ["per cent of the modes", "their mean diffusivity in mm²/s", "per cent of the conductivity at 300 K", "their mean participation ratio at Γ", "per cent of the infrared intensity at Γ, by the Born charges of every cell"], "by_wavenumber_per_cm": {"0 to 50": [0.6, 1.763, 3.3, 0.18, 0.0], "50 to 100": [3.8, 0.768, 8.8, 0.36, 0.7], "100 to 150": [6.9, 0.597, 12.0, 0.42, 1.6], "150 to 200": [8.4, 0.528, 12.7, 0.45, 3.6], "200 to 250": [9.0, 0.492, 12.1, 0.47, 5.4], "250 to 300": [9.0, 0.464, 11.0, 0.48, 10.1], "300 to 350": [8.5, 0.434, 9.2, 0.49, 11.1], "350 to 400": [8.0, 0.389, 7.3, 0.48, 12.7], "400 to 450": [7.8, 0.357, 6.1, 0.46, 11.3], "450 to 500": [7.3, 0.331, 4.8, 0.43, 11.4], "500 to 550": [6.8, 0.313, 3.9, 0.41, 8.6], "550 to 600": [5.6, 0.291, 2.7, 0.37, 7.3], "600 to 650": [4.7, 0.282, 2.0, 0.34, 5.1], "650 to 700": [2.9, 0.249, 1.0, 0.3, 3.3], "700 to 750": [2.6, 0.299, 0.9, 0.32, 2.1], "750 to 800": [2.7, 0.327, 0.9, 0.28, 1.9], "800 to 850": [2.4, 0.295, 0.7, 0.23, 1.3], "850 to 900": [2.1, 0.27, 0.5, 0.15, 1.7], "900 to 950": [0.8, 0.32, 0.2, 0.08, 0.8], "950 to 1000": [0.1, 0.183, 0.0, 0.02, 0.1]}}, "dielectric_response": {"method": "Perturbation theory in r²SCAN+rVV10 by our DFT code, on a shifted 2×2×2 mesh, with the ions' part from the harmonic modes at Γ. One soft mode can dominate that part in a cell, so these are medians over every cell.", "known_error": "These weren't themselves checked against measurements. In 356 oxide cells both constants were a median 2% above those of a method in VASP, whose static constant erred by about 25% against measured oxides. That one was 1.6 to 1.8 times too high for five of nine films with much La or Zr, and only 0.4 to 0.6 of the four highest measured constants, those of Nb₂O₅, SrTa₂O₆, LaLuO₃ and a bismuth borate.", "electronic_dielectric_constant": 5.46, "static_dielectric_constant": 29.2, "mean_born_charges_e": {"O": -2.64, "Sc": 4.17, "Ti": 5.24}}, "run_times": ["r²SCAN+rVV10 relaxation, perturbation theory with a field and Allen–Feldman sums in our DFT code, 6 runs (100 atoms): 457 to 488 s each on 16 vCPUs (AMD EPYC)."]}